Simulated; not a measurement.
{"formula": "CeCo3B2", "space_group": "P6/mmm", "property": "surface energy and work function", "of": {"face": "(1 0 -1 0)", "terminations": ["B, with 2 Co at 0.74 Å beneath it as cut", "CeCo, with B at 1.48 Å beneath it as cut"]}, "method": {"name": "r²SCAN on a slab", "program": "dft", "known_error": "In our r²SCAN tests on four faces of Fe and Ni, work functions were 0.25 to 1.0 eV too low, and Fe's mean surface energy matched measurement; other magnets' are untested."}, "notes": ["Its f electrons can settle in other orbitals than the crystal's, which isn't checked directly. In our tests that moved a metal's surface energy by about 0.1 J/m², and made an oxide's far too high.", "The surface stress is rough: in our test on one face of a metal, it went from 0.8 to 1.9 N/m with the mesh and the thickness.", "The moments are sizes, for each element's outermost atoms, however deep those lie. Each is within a sphere whose radius is about 0.4 of its atom's shortest bond, so a change in that bond at the face changes the value by that alone.", "The cut breaks 27.0 Ce–Co (2.94 to 2.95 Å), 20.2 Ce–B (2.95 to 2.96 Å), 13.5 Co–B (2.07 Å) and 13.5 Co–Co (2.56 to 2.57 Å) bonds per nm², for the two new faces together.", "The slab's two sides differ, so its energy and stress are their means, and any pair of numbers is in the order of the terminations.", "The slab is bare and stoichiometric. A learned potential (PET-OMat) chose its cut and starting positions, from which r²SCAN relaxed it, with its middle held. A reconstruction may have been missed, and no other thickness was tried.", "The remaining notes are on the crystal's structure and ground state.", "r²SCAN leaves the 4f electron of trivalent Ce at the Fermi level, which can make an insulator a metal. A partly filled 4f shell has several states in r²SCAN, and a calculation can end in one that is up to 0.1 eV per atom above the lowest.", "r²SCAN can give a metal moments that are too large, or that the real one lacks, and can choose the wrong order."], "caution": "Some of these results are doubtful; see the notes after them.", "values": {"mean_surface_energy_J_per_m2": 2.52, "work_function_eV": [5.18, 3.6], "mean_tensile_surface_stress_averaged_over_directions_N_per_m": 1.2, "outer_atoms_move_out_from_slab_middle_A": [{"B": -0.5}, {"Co": -0.05, "Ce": -0.03}], "moment_within_spheres_of_topmost_atoms_μB": [{"Co": 0.43, "Ce": 0.4}, {"Co": 1.09, "Ce": 0.91}], "their_moment_within_spheres_in_the_crystal_μB": [{"Co": 0.71, "Ce": 0.54}, {"Co": 0.73, "Ce": 0.54}]}, "structure": {"cell": {"a": 5.124, "c": 2.897}, "sites": [["Ce", "1a", 0, 0, 0], ["Co", "3g", 0.5, 0, 0.5], ["B", "2c", "1/3", "2/3", 0]], "relaxed_in": "r²SCAN", "starting_structure": "a measured one from the Crystallography Open Database", "slab": {"atoms": 36, "thickness_A": 13.3, "surface_cell": {"a": 5.11, "b": 5.79, "gamma": 90.0}}}, "ground_state": {"method": "r²SCAN", "program": "dft", "energy_above_hull_meV_per_atom": 0, "magnetic_order": "ferrimagnetic"}, "notes_on_the_results": {"notes": ["Those differ slightly, which adds to the error of any difference between the runs, and can by itself fail a check.", "Relaxing forms new B–B bonds of 1.90 Å, and doubles the face's cell.", "The slab was started in the crystal's magnetic order, and no other was tried, but the spins of some Co atoms near a face turned over.", "The remaining notes are on the crystal's structure and ground state.", "In its magnetic order, a distortion strains the crystal by up to 0.3%, which is averaged out in the structure that is given."]}, "run_times": {"this_property": ["The learned potential PET-OMat, first guess at the structure, which DFT may not use (6 atoms): 12 s on 4 vCPUs (Intel Xeon).", "The learned potential PET-OMat, screening and relaxations of candidate slabs, 3 runs (at most 96 atoms): from 52 s (1 face) to 3.5 min (11 faces) on 16 vCPUs (AMD EPYC), summing to 5.8 min.", "r²SCAN relaxation in a fixed cell, 3 runs (spin-polarised, cell with vacuum): from 4.9 min (36 atoms, 56 k-points, 6 steps) to 12 min (60 atoms, 32 k-points, 6 steps) on 16 vCPUs (Intel Xeon), summing to 24 min.", "r²SCAN single point, 8 runs (spin-polarised): from 7 s (6 atoms, 2,783 k-points) to 9.7 min (30 atoms, 110 k-points, cell with vacuum) on 16 vCPUs, summing to 28 min.", "r²SCAN relaxation in a fixed cell, 2 runs (spin-polarised, cell with vacuum): 22 min (24 atoms, 64 k-points, 6 steps) and 54 min (48 atoms, 40 k-points, 7 steps) on 16 vCPUs (Intel Xeon).", "r²SCAN single point, 2 runs (spin-polarised, cell with vacuum): 15 min (24 atoms, 121 k-points) and 33 min (48 atoms, 77 k-points) on 16 vCPUs.", "Together these used 49 vCPU-hours.", "These runs were for 5 cuts of its faces together."]}}